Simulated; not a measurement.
{"formula": "PtInGa3", "space_group": "P2_1/m", "property": "Bader charges", "method": {"name": "r²SCAN, with Bader's analysis of the density", "program": "our DFT code", "known_error": "In our tests on over 100 crystals, our DFT code's and VASP's mean charges of an element differed by 0.01 e in the median, and by about 0.3 e at most, in perchlorates, where our DFT code's match a calculation with all the electrons."}, "notes": ["Sites are numbered by element in the order of the structure's list, and are given only where an element's atoms differ by 0.05 e or more.", "A Bader charge is not an oxidation state: in a salt it's usually smaller, and in an alloy it also counts how the atoms share the space.", "Our own script averages the atoms' charges, and gives any maximum of the density on a bond between two like atoms of a non-metal or metalloid to those atoms.", "Electrons between the atoms, as in an electride, count as an atom's unless the density has a maximum there.", "The values leave out spin–orbit coupling."], "values": {"mean_charges_e": {"Pt": -1.34, "In": 0.37, "Ga": 0.33}, "charges_of_unlike_sites_e": {"Ga1": 0.12, "Ga2": 0.37, "Ga3": 0.48}, "mean_basin_volumes_Å3": {"Pt": 22.3, "In": 21.4, "Ga": 16.0}}, "structure": {"cell": {"a": 6.339, "b": 3.853, "c": 7.995, "beta": 110.36}, "sites": [["Pt", "2e", 0.0044, 0.25, 0.2524], ["In", "2e", 0.3469, 0.25, 0.8448], ["Ga", "2e", 0.4253, 0.25, 0.3459], ["Ga", "2e", 0.8336, 0.25, 0.9033], ["Ga", "2e", 0.8499, 0.25, 0.5153]], "relaxed_in": "r²SCAN", "starting_structure": "a calculated one from the Alexandria database"}, "ground_state": {"method": "r²SCAN", "program": "our DFT code", "energy_above_hull_meV_per_atom": 65, "magnetic_order": "none"}, "run_times": {"this_property": ["Our DFT code, r²SCAN single point with Bader charges (10 atoms, 480 k-points): 13 s on 16 vCPUs (AMD EPYC)."]}}